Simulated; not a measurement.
{"film": "amorphous In–Ga–Zn oxide (In:Ga:Zn = 2:1:1)", "defect": "one added H", "method": "Plane-wave PAW DFT in VASP 6.6.1, with the potentials In_d, Ga_d_GW, Zn, O and H, at 450 eV, in a periodic amorphous cell of about 72 metal atoms, made self-consistent at the one k-point (¼, ¼, ¼). Each run begins with a rough one in PBEsol, which in a charged cell gives a BRMIX warning, as it starts from neutral atoms. Every run is a single point at a structure that r²SCAN relaxed in our DFT code, in a cell that a learned potential had quenched. A defect's structure is a minimum from a search about one site. It needn't be the lowest there, nor its charge the stable one. The cell has one defect for about 100 O, and a uniform background cancels any charge. Its O are matched to the perfect film's by the least movement, which also names any vacant site, and a distance from the defect is from the nearest of that site and its H. r²SCAN and LAK are meta-GGAs, and HSE06 is a screened hybrid. A shift is a core electron's binding energy, as XPS sees it, less its element's mean in the perfect cell. An initial-state shift has no hole, and is that of the depth of r²SCAN's 1s level, for the metals too. A shift with the hole comes from the cost in total energy of taking an electron from one atom's O 1s, In 3d, Ga 2p or Zn 2p shell and out of the cell, while the valence electrons relax, without spin, and the atoms and the other core electrons are held. That cost less the 1s level's depth is set against its mean over eight O, or two atoms of that metal, drawn at random from the perfect cell, and the difference is added to the initial-state shift. A defect's cell is aligned with the perfect one on the levels of the half of the atoms that lie furthest from the defect. The atoms described are any hydroxyl's O, the nearest metal to any H on metal and, where electrons are trapped, the nearby metal or pair of metals whose spheres gain most s electrons in r²SCAN. Beside an H, those must also match the metals that hold the electrons in our DFT code. If that leaves no O or no metal, the most changed one is added, which is that within 4 Å whose 1s level the defect moves most, up or down. In, Ga and Zn count as bonded to O within 2.65, 2.35 and 2.5 Å, and to H within 2.45, 2.2 and 2.25, and H to O within 1.3.", "film's_making": "The film is modelled by 8 cubic, periodic and stoichiometric cells of 171 atoms, with no surface and no hydrogen of their own. A learned potential cooled each from a melt, at 10 K/ps from 1,900 to 700 K, at no pressure. r²SCAN relaxed the cells to zero pressure, though a cube keeps a shear stress of about 1 GPa, and aged them: it put a vacancy (neutral, and +2) or a proton at each O, or a hydride beside each metal atom, relaxed, undid that and relaxed again, and kept any form that was over 0.04 eV lower with no O–O or metal–metal bond. A wider search can still find lower ones. A sputtered or ALD film isn't made so, and its structure may differ.", "known_errors": "An initial-state shift can have the wrong sign beside a defect: in our first 450 or so defects, r²SCAN's hole added 0.4 to 1.0 eV at a hydroxyl, and took 0.3 to 1.0 eV from a metal with trapped electrons, 0.2 ± 0.1 from a hydride's metal and 0.1 ± 0.2 from an O beside a vacancy. Beside a charged defect that was alone, with no free carriers, the shifts would be roughly 0.2 eV higher for each positive charge and lower for each negative one, which can be 100% of them, and that isn't added. The few drawn atoms leave the zero of the shifts with a hole unsure by about 0.04 eV, or 8% of a shift of 0.5 eV. In five defects' cells, a cutoff of 600 eV or four k-points moved r²SCAN's shifts by at most 0.01 eV, or 2% of their mean size. Between gases, such shifts were within about 5% of those of PySCF with all electrons, though each metal had only two or three gases. No larger cell was tried, and no second code has repeated a film.", "lab_check": "Against hydroxyls' measured O 1s shifts in eight crystalline hydroxides and oxyhydroxides, r²SCAN's were 14% (0.16 eV) off on average, mostly too small, which passes our bar of 25%. LAK's and HSE06's were 12% off. In amorphous InGaZnO₄, ZnGa₂O₄ and ZnAl₂O₄, seven separations of O 1s from a metal's line, less the same in that metal's own oxide, were 92% (0.23 eV) off in r²SCAN, which misses that bar, though the sources themselves scatter by 0.1 to 0.3 eV. The shifts of metal–metal bonds in GaSe and InSe had the right sign and were 33% too small, but are too few for a test. No shift at a vacancy or a hydride was checked.", "series": "XPS shifts: added H atoms in amorphous In–Ga–Zn oxide (In:Ga:Zn = 2:1:1)", "cell": {"name": "cell 8, site 126", "atoms_with_no_defect": "In36 Ga18 Zn18 O99", "side_Å": 12.94, "film's_density_g/cm³": 6.1}, "charge": "−1", "hydrogen_is": "a hydroxyl", "atoms_within_4_Å_of_the_defect_or_described_below,_by_their_numbers_in_this_cell,_xyz_in_Å": "H 171: 0.00 0.00 0.00; O 112: -0.69 0.69 0.10; O 76: 1.12 -1.31 0.11; Ga 39: -2.22 -0.02 0.99; O 145: 1.44 1.59 -1.26; In 9: 2.43 0.49 0.26; O 138: -1.03 -1.02 2.22; Ga 40: 0.51 -1.95 1.75; O 116: 1.35 1.38 1.85; Zn 67: -0.48 1.91 1.85; In 7: -1.23 -2.17 -1.07; O 149: -0.99 -0.43 -2.49; Zn 54: 0.77 0.52 -2.75; Ga 51: 0.15 2.83 -0.87; Ga 42: -2.26 0.93 -1.97; O 126: -3.20 0.05 -0.67; O 82: -1.53 2.56 -1.63; O 135: -2.44 1.75 1.67; In 11: 2.28 -2.36 -1.56; O 89: -0.50 3.62 0.77; O 74: 0.42 -3.46 -1.75; O 141: 3.68 -0.71 -1.14; O 120: 1.48 -1.58 3.30; O 142: 1.89 -1.07 -3.33; Zn 59: -3.05 -2.67 0.73", "about_this_form": ["Its H is bonded as at charge +1, and metals nearby trap the two further electrons. Except in Ga-rich films with no In, such forms nearly always lie over their site's form at +1 in HSE06, even with the Fermi level at the conduction edge.", "The film doesn't go back once this defect is undone, so its changes include a lasting rearrangement."], "atoms": [{"line": "O 1s of atom 112", "is": "a hydroxyl's O", "neighbours_(and_how_many_O_each_metal_has)": "Ga at 1.91 Å (5 O), Zn at 2.15 Å (4 O); H at 0.977 Å", "from_the_defect_Å": 0.98, "in_the_perfect_film": "Zn at 1.96 Å (4 O), Ga at 1.98 Å (5 O), In at 2.00 Å (5 O), Ga at 2.16 Å (5 O)", "moved_from_there_Å": 2.83, "initial-state_shift_in_r²SCAN_eV": -0.07, "of_which_the_change_from_the_perfect_film_eV": -0.21, "shift_with_the_hole_eV": {"r²SCAN": 0.61, "LAK": 0.72, "HSE06": 0.57}}, {"line": "In 3d of atom 7", "is": "a metal with a share of the trapped electrons", "neighbours": "O at 2.19, 2.20 and 2.26 Å; nearest metal Zn at 2.61 Å", "from_the_defect_Å": 2.71, "in_the_perfect_film": "O at 2.00, 2.07, 2.13, 2.16 and 2.36 Å; nearest metal Zn at 3.19 Å", "moved_from_there_Å": 0.52, "s_electrons_gained_in_r²SCAN": 0.21, "initial-state_shift_in_r²SCAN_eV": 0.4, "of_which_the_change_from_the_perfect_film_eV": 0.01, "shift_with_the_hole_eV": {"r²SCAN": -0.21, "LAK": -0.16, "HSE06": -0.22}}, {"line": "Zn 2p of atom 59", "is": "a metal with a share of the trapped electrons", "neighbours": "O at 1.94, 1.95 and 2.20 Å; nearest metal In at 2.61 Å", "from_the_defect_Å": 4.12, "in_the_perfect_film": "O at 1.91, 1.95, 1.96 and 2.12 Å; nearest metal Ga at 2.76 Å", "moved_from_there_Å": 0.61, "s_electrons_gained_in_r²SCAN": 0.05, "initial-state_shift_in_r²SCAN_eV": 0.81, "of_which_the_change_from_the_perfect_film_eV": 0.49, "shift_with_the_hole_eV": {"r²SCAN": 0.13, "LAK": 0.08, "HSE06": 0.11}}], "other_atoms_within_4_Å": {"columns": "the atom (and its neighbours), its distance from the defect in Å, its initial-state shift in r²SCAN, and the change in that from the perfect film, in eV", "rows": ["O 76 (In2Ga, was In3Ga) 1.73 0.23 -0.04", "Ga 39 (5 O) 2.43 -0.31 -0.01", "O 145 (InGaZn) 2.49 -0.15 -0.10", "In 9 (6 O) 2.50 -0.17 0.11", "O 138 (Ga2Zn, was InGa2Zn) 2.65 0.18 0.12", "Ga 40 (4 O, was 5 O) 2.67 0.18 0.08", "O 116 (InGaZn) 2.67 -0.11 -0.03", "Zn 67 (4 O) 2.71 0.39 -0.10", "O 149 (In2GaZn) 2.71 0.27 -0.23", "Zn 54 (4 O) 2.91 -0.09 0.07", "Ga 51 (4 O) 2.97 0.05 -0.07", "Ga 42 (4 O) 3.14 -0.32 -0.12", "O 126 (InGa2) 3.27 -0.35 -0.17", "O 82 (InGa2) 3.41 -0.14 -0.10", "O 135 (InGaZn2, was InGaZn) 3.44 -0.17 -0.10", "In 11 (6 O) 3.63 0.20 -0.03", "O 89 (In2GaZn) 3.74 0.45 0.00", "O 74 (In3Ga) 3.90 0.72 -0.36", "O 141 (In2GaZn) 3.92 -0.26 -0.06", "O 120 (InGa2) 3.94 0.20 0.44", "O 142 (In2Zn2) 3.98 0.70 -0.04"]}, "initial-state_shifts_in_r²SCAN_of_the_cell's_98_O_other_than_a_hydroxyl's": {"mean_change_from_the_perfect_film_of_the_13_within_4_Å_eV": -0.05, "greatest_eV": {"here": 0.87, "at_the_same_sites_in_the_perfect_film": 1.08}, "number_over_+0.8_eV": {"here": 1, "at_the_same_sites_in_the_perfect_film": 3}}, "rough_addition_to_the_shifts_beside_the_defect_if_it_were_alone,_with_no_background_or_free_carriers,_as_a_point_charge_in_the_film's_calculated_static_permittivity_eV": -0.19, "mean_seconds_for_one_hole_on_16_vCPUs,_with_the_last_two_starting_from_r²SCAN's_orbitals": {"the start in PBEsol": 234, "r²SCAN": 393, "LAK": 412, "HSE06": 2480}, "run_times": ["r²SCAN ground state, with core levels and field gradients, in VASP, 2 runs (171 to 172 atoms): 549 to 1,074 s each on 16 vCPUs (Intel Xeon).", "single points with a core hole in r²SCAN, then LAK, then HSE06, in VASP, 3 runs (172 atoms): 2,408 to 4,134 s each on 16 vCPUs (AMD EPYC, Intel Xeon).", "LAK ground state, with core levels and field gradients, in VASP (172 atoms): 1,360 s on 16 vCPUs (Intel Xeon).", "HSE06 ground state, with core levels and field gradients, in VASP (172 atoms): 4,201 s on 16 vCPUs (Intel Xeon)."]}